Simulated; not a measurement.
{"series": "HfO2 with 2 Sr on cation sites and 2 anion vacancies, in a cell of 32 formula units, stress-free", "what_changes": "the dopants' arrangement", "about": "These values are gathered from the members' own records, and the series may have further members that aren't given here. A pair of members is compared in the methods that have both. The methods disagree on it if two put it in opposite orders, each by more than any stated margin, and it's otherwise too close to tell if one is within that margin. Signs are counted likewise. A percentage is null where the mean size is within the margin. Agreement between methods doesn't show that they're right.", "quantities": [{"quantity": "the monoclinic (P2₁/c) phase's energy over the polar phase's, in meV per formula unit"}, {"quantity": "the tetragonal (P4₂/nmc) phase's energy over the polar phase's, in meV per formula unit"}, {"quantity": "the polar phase's gap, in eV", "methods_and_checks": ["DFT, from structures that the learned potential PET-MAD proposed. Each semilocal functional has its own relaxations, and any other method is a single point on those of r²SCAN+rVV10. The gap counts a defect's level. The nearest checks against measurements follow. The HSE06 gap, against a film of Hf0.5Zr0.5O2: 6% too high on 1 value (mark 10%). This met our marks."], "members": [{"member": "in quasi-random arrangement 1", "r²SCAN+rVV10": 4.08, "r²SCAN": 4.15, "PBEsol": 3.6, "LDA": 3.55, "HSE06": 5.2}, {"member": "in quasi-random arrangement 2", "note": "Its own record lists a doubt. The cell that is listed as the polar phase is strongly distorted, and lies 26% of the way to the tetragonal phase.", "r²SCAN+rVV10": 4.63, "r²SCAN": 4.7, "PBEsol": 4.15, "LDA": 4.17, "HSE06": 5.79}, {"member": "in quasi-random arrangement 3", "r²SCAN+rVV10": 4.15, "r²SCAN": 4.2, "PBEsol": 3.66, "LDA": 3.62, "HSE06": 5.26}, {"member": "filling adjacent cation planes in turn, normal to the polar phase's b axis", "r²SCAN+rVV10": 3.89, "r²SCAN": 3.98, "PBEsol": 3.43, "LDA": 3.38, "HSE06": 4.99}, {"member": "filling adjacent cation planes in turn, normal to the polar phase's c axis", "r²SCAN+rVV10": 4.33, "r²SCAN": 4.36, "PBEsol": 3.85, "LDA": 3.82, "HSE06": 5.47}], "agreement": {"margin": 0.03, "all methods": {"on_each_member's_sign": {"agree": 5, "disagree": 0}, "on_each_pair's_order": {"agree": 10, "disagree": 0}}, "r²SCAN against r²SCAN+rVV10": {"on_each_member's_sign": {"agree": 5, "disagree": 0}, "on_each_pair's_order": {"agree": 10, "disagree": 0}, "mean_difference": 0.062, "mean_absolute_difference_as_percent_of_the_mean_size": 1.5, "mean_absolute_difference_in_changes_between_members_as_percent_of_their_mean_size": 8.1}, "PBEsol against r²SCAN+rVV10": {"on_each_member's_sign": {"agree": 5, "disagree": 0}, "on_each_pair's_order": {"agree": 10, "disagree": 0}, "mean_difference": -0.478, "mean_absolute_difference_as_percent_of_the_mean_size": 11.3, "mean_absolute_difference_in_changes_between_members_as_percent_of_their_mean_size": 3.5}, "LDA against r²SCAN+rVV10": {"on_each_member's_sign": {"agree": 5, "disagree": 0}, "on_each_pair's_order": {"agree": 10, "disagree": 0}, "mean_difference": -0.508, "mean_absolute_difference_as_percent_of_the_mean_size": 12.0, "mean_absolute_difference_in_changes_between_members_as_percent_of_their_mean_size": 9.2}, "HSE06 against r²SCAN+rVV10": {"on_each_member's_sign": {"agree": 5, "disagree": 0}, "on_each_pair's_order": {"agree": 10, "disagree": 0}, "mean_difference": 1.13, "mean_absolute_difference_as_percent_of_the_mean_size": 26.7, "mean_absolute_difference_in_changes_between_members_as_percent_of_their_mean_size": 8.7}}}, {"quantity": "the barrier to uniform reversal by the tetragonal structure, in meV per formula unit"}, {"quantity": "the barrier to uniform reversal across the cation planes, in meV per formula unit"}, {"quantity": "the barrier on the lowest free path found, in meV per formula unit"}, {"quantity": "the polarisation that reverses by the tetragonal structure, in μC/cm²", "methods_and_checks": ["DFT, from structures that the learned potential PET-MAD proposed. Each semilocal functional has its own relaxations, and any other method is a single point on those of r²SCAN+rVV10. The nearest checks against measurements follow, for r²SCAN+rVV10. The polarisation by the tetragonal route, against spontaneous ones inferred from Y-doped HfO2 films: 12% off on 3 values (mark 20%). This met our marks. That polarisation, against √3 times the remanent one of (111) HfO2 films with Ce, Y or Zr: 2.1 times as large on 5 values (mark 20%); the changes are 46% off; 2 of 2 go the right way. This missed our marks. A remanent value counts only the part of a film that is polar and switches."], "members": [{"member": "in quasi-random arrangement 1", "note": "Its own record lists a doubt. In LDA, the reversed state of the route by the tetragonal structure relaxed to a structure nearer to the tetragonal phase.", "r²SCAN+rVV10": 41.0, "r²SCAN": 39.6, "PBEsol": 41.7}, {"member": "in quasi-random arrangement 2", "note": "Its own record lists a doubt. The cell that is listed as the polar phase is strongly distorted, and lies 26% of the way to the tetragonal phase.", "r²SCAN": 40.5, "PBEsol": 42.1, "LDA": 42.1}, {"member": "in quasi-random arrangement 3", "r²SCAN+rVV10": 44.8, "r²SCAN": 43.1, "PBEsol": 45.0, "LDA": 47.0}, {"member": "filling adjacent cation planes in turn, normal to the polar phase's b axis", "r²SCAN+rVV10": 43.6, "r²SCAN": 42.3, "PBEsol": 44.4, "LDA": 43.9}, {"member": "filling adjacent cation planes in turn, normal to the polar phase's c axis", "note": "No value, as the reversed state distorted past our own limits for counting it as that phase, or changed its variant."}]}, {"quantity": "the polarisation that reverses across the cation planes, in μC/cm²", "methods_and_checks": ["DFT, from structures that the learned potential PET-MAD proposed. Each semilocal functional has its own relaxations, and any other method is a single point on those of r²SCAN+rVV10. The nearest checks against measurements follow, for r²SCAN+rVV10. The polarisation by the tetragonal route, against spontaneous ones inferred from Y-doped HfO2 films: 12% off on 3 values (mark 20%). This met our marks. That polarisation, against √3 times the remanent one of (111) HfO2 films with Ce, Y or Zr: 2.1 times as large on 5 values (mark 20%); the changes are 46% off; 2 of 2 go the right way. This missed our marks. A remanent value counts only the part of a film that is polar and switches."], "members": [{"member": "in quasi-random arrangement 1", "r²SCAN+rVV10": 63.0, "r²SCAN": 64.4, "PBEsol": 63.3, "LDA": 63.0}, {"member": "in quasi-random arrangement 2", "note": "Its own record lists a doubt. The cell that is listed as the polar phase is strongly distorted, and lies 26% of the way to the tetragonal phase. On the route across the cation planes, in r²SCAN+rVV10, r²SCAN, PBEsol and LDA, an atom ends on another site than its own, as when it fills a vacancy. That hop is part of the route's energies and of the charge that it moves.", "r²SCAN": 74.9, "PBEsol": 74.6, "LDA": 77.3}, {"member": "in quasi-random arrangement 3", "r²SCAN+rVV10": 63.1, "r²SCAN": 64.6, "PBEsol": 63.5, "LDA": 63.1}, {"member": "filling adjacent cation planes in turn, normal to the polar phase's b axis", "r²SCAN+rVV10": 64.9, "r²SCAN": 66.1, "PBEsol": 64.7, "LDA": 64.2}, {"member": "filling adjacent cation planes in turn, normal to the polar phase's c axis", "r²SCAN+rVV10": 59.8, "r²SCAN": 61.3, "PBEsol": 60.2, "LDA": 59.8}]}]}